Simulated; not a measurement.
{"step": "Al(C2H5)3I* + TaI4* → Al(C2H5)2I* + Ta(C2H5)I4*", "face": "Al₃Ta(110)", "about": "Part of a network of reactions for the thermal atomic layer deposition of Al3Ta on itself. The slab was cut from the crystal at rev-vdW-DF2's lattice (a = 3.846, c = 8.550 Å), and is 8.1 Å thick, with its lowest 57% of atoms held and Al outermost. In rev-vdW-DF2 it had the lowest surface energy of 23 endings of 9 low-index faces that aren't polar, each in its smallest cell, at chemical potentials midway between those of the film's equilibria with its two neighbouring solids. In rev-vdW-DF2's tests of this slab with Cl, CO and an adatom, a finer k-mesh than the energies' moved an energy of adsorption by up to 0.01 eV (0.7%), a wider cell (where the site was the same) by 0.01 eV (0.6%), and more held layers by 0.04 eV (2.3%), where the percentages are of those energies' mean size.", "method": "Plane-wave PAW DFT in our DFT code. rev-vdW-DF2 made the structures and vibrations, from starts that learned potentials proposed, and r²SCAN+rVV10, optB88-vdW and RPBE are single points on those structures. optB88-vdW is close kin to rev-vdW-DF2, so their agreement shows little, and RPBE has no dispersion, so it binds large fragments too weakly. A star marks what is adsorbed. Each fragment is alone in its cell on a clean face, where a film that grows is crowded and rough. Energies are electronic, with no zero-point energy unless they say so. The slab is Al88Ta24, with its lowest 64 atoms held, in a cell of 1.86 nm² by 30 Å, with a dipole correction. Its k-mesh is 2×2 shifted for structures and 3×3 shifted for energies, which are extrapolated from a Gaussian smearing of 0.2 eV. Each energy had a search for lower electronic states. rev-vdW-DF2's also tested for a magnet, and the other methods have spin only where it found one. Wavenumbers are with the slab held still, so by the reduced mass the stretch of a bond to one of its atoms is too low, by up to about half where that atom is much the lighter. Reactants and products are each at their lowest found, and apart, from runs that aren't among those timed here. Atoms count as bonded within 1.22 times the sum of their covalent radii plus 0.1 Å, and hollows of different stacking aren't told apart.", "search": "The learned potential PET-MAD began 18 scans and 40 guesses with the bonds half made, and refined the lowest, which it also tried at 24 other places. Another learned potential climbed from 32 copies of the lowest tops. DFT tried 2 of the lowest paths, and a lower one may exist. Moves between sites and conformers are taken to be faster than the step. One calculator jumped between all these structures, which is the likely cause of any warning on its trajectory's energy.", "known_errors": ["Against 15 barriers of small molecules on Ru, Rh, Ir and NiAl, derived from measurements (three are those of functionals that match molecular beams, one of them RPBE), the mean absolute error was 0.41 eV (46% of the mean size) in rev-vdW-DF2, 0.50 (55%) in r²SCAN+rVV10, 0.35 (39%) in optB88-vdW and 0.16 (18%) in RPBE. On average rev-vdW-DF2 put the 7 from the gas 0.56 eV (77%) too low, the 5 splittings on the surface 0.29 eV (31%) too low and the 3 recombinations 0.28 eV (22%) too high. In rev-vdW-DF2, 29 differences between them of over 0.2 eV (0.87 on average) were 58% off, and 86% had the right sign. So rev-vdW-DF2 missed our pass mark (0.2 eV and 25%, with differences under 50% off and 85% right in sign). RPBE met it. Trends between faces are barely tested. No measured case had a halogen, a precursor or a large ligand, or was on Mo or a silicide.", "In all 26 whole reactions that were checked against tabulated enthalpies (of metal halides, carbonyls and RuO₄), all four methods put the way from the gaseous precursor to the film too far uphill, by a mean 1.6 to 1.9 eV a molecule (47% to 57% of the mean size). Their spread doesn't show this error, and how it's shared among the steps is unknown.", "A random 162 steps were searched again on PET-MAD alone, about three times as hard and from another seed. In rev-vdW-DF2 its top was over 0.1 eV lower (about 14% of a typical barrier) in 24, and that much higher in 11. Only 10 of the lower ones were converged saddles that lead to the products, and those were at most 0.5 eV lower.", "As a test of the program alone, VASP made r²SCAN+rVV10 single points on the same structures for 1099 steps of smaller fragments without spin. Its barriers differed from our DFT code's by a mean 0.004 eV (0.6% of their mean size), and by at most 0.03."], "outcome": "The top is a saddle that was converged on DFT's forces, with a negative curvature along its mode. DFT relaxations from its two sides gave the structures before and after it. Those could stop at 0.05 eV/Å, so either may be a shelf and no true minimum.", "top_above_the_reactants_eV": {"rev-vdW-DF2": 1.5, "r²SCAN+rVV10": 1.5, "optB88-vdW": 1.48, "RPBE": 1.91, "range": "0.43 eV, 27% of their mean size (0.02 eV without RPBE)"}, "reaction_energy_eV": {"rev-vdW-DF2": 0.42, "r²SCAN+rVV10": 0.28, "optB88-vdW": 0.59, "RPBE": 0.88, "range": "0.60 eV, 111% of their mean size (0.31 eV without RPBE)", "signs": "agree"}, "rates": {"about": "By transition-state theory, at kT/h over the highest in free energy of the top and the two sides, with no tunnelling, diffusion or count of equivalent paths. Where two fragments meet, a constant is per site, and is to be multiplied by both coverages. The adsorbate's atoms vibrate harmonically on a rigid slab, with imaginary modes and those under 50 cm⁻¹ raised to that, which understates the entropy of what is loosely bound.", "°C": [200, 300, 400], "forward": {"rev-vdW-DF2_zero_point_change_to_the_top_eV": 0.02, "rev-vdW-DF2_prefactor_over_the_top_at_300_°C_per_s": "3.2e+11", "log10_rate_constant_per_s": {"rev-vdW-DF2": [-4.6, -1.8, 0.1], "r²SCAN+rVV10": [-4.6, -1.8, 0.2], "optB88-vdW": [-4.5, -1.7, 0.3], "RPBE": [-9.0, -5.4, -2.9], "range": [4.5, 3.7, 3.2], "range_without_RPBE": [0.1, 0.1, 0.2]}}, "backward": {"rev-vdW-DF2_zero_point_change_to_the_top_eV": 0.02, "rev-vdW-DF2_prefactor_over_the_top_at_300_°C_per_s": "5.7e+12", "log10_rate_constant_per_s": {"rev-vdW-DF2": [1.0, 3.1, 4.5], "r²SCAN+rVV10": [-0.5, 1.9, 3.5], "optB88-vdW": [3.0, 4.7, 5.9], "RPBE": [1.6, 3.5, 4.9], "range": [3.5, 2.8, 2.4], "range_without_RPBE": [3.5, 2.8, 2.4]}}}, "in_rev-vdW-DF2": {"apart": {"Al(C2H5)3I*": "I to 1 Al", "TaI4*": "Ta to 4 Al and 1 Ta; I to 2 Al (×2); I to 1 Al (×2)", "Al(C2H5)2I*": "Al to 3 Al and 1 Ta; C to 1 Al; I to 1 Al", "Ta(C2H5)I4*": "Ta to 4 Al and 1 Ta; C to 1 Al; I to 2 Al; I to 1 Al (×2)"}, "along_the_path": {"before": {"eV_against_the_top_on_the_structures_mesh": -1.45, "parting_Al1–C2_Å": 2.01, "forming_C2–Ta24_Å": 6.96, "bonded": "I to 1 Al (×5); Ta to 4 Al and 1 Ta"}, "top": {"eV_against_the_top_on_the_structures_mesh": 0.0, "parting_Al1–C2_Å": 2.62, "forming_C2–Ta24_Å": 3.19, "bonded": "C to 1 Al; I to 1 Al (×3); Ta to 4 Al and 1 Ta; I to 2 Al"}, "after": {"eV_against_the_top_on_the_structures_mesh": -0.14, "parting_Al1–C2_Å": 3.8, "forming_C2–Ta24_Å": 2.48, "bonded": "C to 1 Al; I to 1 Al (×3); Ta to 4 Al and 1 Ta; I to 2 Al"}}, "at_the_top": {"bonds_to_the_slab_Å": {"C2–Al(s)": [2.16], "I23–Al(s)": [2.9], "Ta24–Ta(s)": [2.85], "Ta24–Al(s)": [2.85, 2.93, 3.1, 3.2], "I26–Al(s)": [2.68], "I27–Al(s)": [2.82, 3.08], "I28–Al(s)": [2.82]}, "own_bonds_Å": {"C2–C5": 1.53, "Al1–C9": 1.96, "C9–C12": 1.53, "Al1–C16": 1.98, "C16–C19": 1.54, "Al1–I23": 2.66, "Ta24–I25": 2.97, "Ta24–I26": 2.94, "Ta24–I27": 2.98, "Ta24–I28": 2.95}, "bader_charge_e": -2.23, "bader_charges_e": {"Al1": 2.14, "C2": -0.69, "C5": -0.0, "C9": -0.68, "C12": 0.04, "C16": -0.67, "C19": 0.02, "I23": -0.73, "Ta24": 0.73, "I25": -0.48, "I26": -0.58, "I27": -0.57, "I28": -0.57}, "work_function_eV": {"clean": 4.01, "with_it": 4.47}, "d_band_centre_of_the_bonded_atoms_when_clean_eV": 0.47, "largest_move_of_a_slab_atom_Å": 0.28, "wavenumbers_cm-1": "41i 21 24 24 28 39 46 53 54 61 64 69 79 81 84 86 90 97 103 106 112 115 118 121 123 129 138 149 164 205 209 218 236 260 271 285 365 519 571 602 616 637 885 897 901 915 938 945 969 983 999 1042 1164 1171 1180 1213 1218 1338 1363 1366 1368 1382 1384 1419 1435 1441 1444 1448 1455 2786 2887 2893 2902 2909 2928 2932 2949 2952 2960 2976 2982 2990 2995 3004", "structure_Å": "Al1 0.00 0.00 3.89; C2 0.84 1.93 2.34; H3 0.43 0.99 1.89; H4 1.70 1.72 2.98; C5 -0.23 2.82 2.99; H6 -1.16 2.81 2.40; H7 -0.50 2.52 4.02; H8 0.12 3.85 3.07; C9 0.80 0.41 5.64; H10 0.05 0.05 6.36; H11 0.82 1.51 5.76; C12 2.18 -0.17 5.97; H13 2.18 -1.27 5.92; H14 2.95 0.20 5.27; H15 2.50 0.11 6.98; C16 -1.94 0.01 3.49; H17 -2.40 0.62 4.29; H18 -2.12 0.58 2.55; C19 -2.62 -1.36 3.42; H20 -2.47 -1.94 4.35; H21 -2.21 -1.99 2.61; H22 -3.70 -1.27 3.26; I23 1.19 -2.18 2.95; Ta24 3.49 3.56 1.67; I25 3.06 3.48 4.61; I26 5.96 4.80 2.69; I27 1.99 6.01 2.44; I28 4.79 1.06 2.54; Al(s) 1.18 2.43 0.27; Al(s) 0.79 -2.55 0.10; Ta(s) 3.67 3.31 -1.16; Al(s) 3.94 5.87 0.06; Al(s) 3.45 0.79 0.08; Al(s) 6.11 4.11 0.11; Al(s) 1.73 7.51 0.07"}}, "notes": ["Whatever has over nine atoms other than H is in a wider cell than the rest. Each energy is taken against its own cell's clean slab."], "run_times": ["a search for a fragment's poses with the learned potential PET-MAD (135 atoms): 1,255 s on 16 vCPUs (Intel Xeon).", "a search for a step's saddles with the learned potential PET-MAD (140 atoms): 2,402 s on 16 vCPUs (AMD EPYC).", "rev-vdW-DF2 search for a saddle and its ends in our DFT code, with the learned potential PET-MAD choosing the steps (140 atoms): 3,641 s on 16 vCPUs (AMD EPYC).", "rev-vdW-DF2 relaxation of a slab in our DFT code (112 atoms): 74 s on 16 vCPUs (AMD EPYC).", "rev-vdW-DF2 single point on a slab in our DFT code, with a search for lower electronic states, 2 runs (112 atoms): 42 to 542 s each on 16 vCPUs (AMD EPYC, Intel Xeon).", "r²SCAN+rVV10 single point on a slab in our DFT code, with a search for lower electronic states, 2 runs (112 to 140 atoms): 563 to 738 s each on 16 vCPUs (Intel Xeon).", "optB88-vdW single point on a slab in our DFT code, with a search for lower electronic states, 2 runs (112 to 140 atoms): 139 to 254 s each on 16 vCPUs (AMD EPYC, Intel Xeon).", "RPBE single point on a slab in our DFT code, with a search for lower electronic states, 2 runs (112 to 140 atoms): 93 to 115 s each on 16 vCPUs (AMD EPYC, Intel Xeon).", "searches for saddles and their ends with a learned potential, and not DFT (140 atoms): 30 s on one shared H100.", "a run of our DFT code that needed more memory (140 atoms): 268 s on 16 vCPUs (AMD EPYC).", "rev-vdW-DF2 single point on a slab in our DFT code, with a search for lower electronic states (140 atoms): 521 s on 32 vCPUs (Intel Xeon).", "rev-vdW-DF2 force constants of an adsorbate by finite differences in our DFT code, 5 runs (140 atoms): 1,008 to 5,549 s each on 16 vCPUs (AMD EPYC, Intel Xeon)."]}